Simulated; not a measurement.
{"formula": "Sc5Ge4", "space_group": "Pnma", "property": "dilute substitutional solute", "of": {"solute": "Sn"}, "method": {"name": "r²SCAN supercell, relaxed in a fixed cell and corrected for its strain", "program": "dft", "known_error": "In pure non-magnetic metals, plain r²SCAN missed 22 measured heats of solution by 0.13 eV on average and up to 0.5, 32 changes of volume by 0.6 Å³ and up to 3.8, with transition metals' the worst, and 18 bindings with a vacancy by 0.07 eV and up to 0.2, and all three heats at saturation were 0.3 to 0.7 eV too high; no compound was checked."}, "notes": ["One atom of Sn took the place of one of Ge or Sc in a supercell of 72 atoms that repeats every 10.2 Å, and the atoms were relaxed in the fixed cell. Each of six unlike sites was calculated.", "An element's sites are numbered in the order in which the structure lists them."], "values": {"replaces": "Ge", "site": ["Ge", "8d", 0.2199, 0.0434, 0.0312], "heat_of_solution_from_its_element_eV": -0.25, "chemical_potential_of_the_replaced_atom_for_that_heat_from_its_element_eV": -0.87, "heat_of_solution_at_saturation_eV": 0.19, "change_of_volume_Å3_per_solute_atom": 7.7}, "structure": {"cell": {"a": 7.162, "b": 13.773, "c": 7.228}, "sites": [["Sc", "4c", 0.2128, 0.25, 0.0025], ["Sc", "8d", 0.0332, 0.1009, 0.6762], ["Sc", "8d", 0.1204, 0.6191, 0.8384], ["Ge", "4c", 0.08, 0.25, 0.3801], ["Ge", "4c", 0.3406, 0.25, 0.6412], ["Ge", "8d", 0.2199, 0.0434, 0.0312]], "relaxed_in": "r²SCAN", "starting_structure": "a calculated one from the Materials Project"}, "ground_state": {"method": "r²SCAN", "program": "dft", "energy_above_hull_meV_per_atom": 0, "magnetic_order": "none"}, "notes_on_the_results": {"notes": ["Its heat of solution on Ge3 is −0.25 eV, counted from grey Sn (space group Fd-3m), so dissolving it gives off heat. That is for the growth of the host that favours the solute most, with a chemical potential, counted from the element at 0 K, of −0.87 eV for Ge, in equilibrium with solid Sc₄Ge₃ from OQMD. The heat would be −0.19 eV on Ge2, −0.12 eV on Ge1, 1.05 eV on Sc1, 1.40 eV on Sc3 and 1.55 eV on Sc2, in the growth that favours each. So those differences needn't be site preferences. The Sn prefers the site of Ge3 to that of Sc1 by 1.51 eV where the host is grown poorest in Ge, and the site of Ge3 to that of Sc1 by 1.04 eV where it is poorest in Sc. At saturation the heat on Ge3 is 0.19 eV, with chemical potentials, counted from the elements at 0 K, of −0.44 eV for Sn and −0.87 eV for Ge, in equilibrium with solid Sc₅Sn₂Ge₂ from Alexandria. That heat depends on how stable solid Sc₅Sn₂Ge₂ really is, for which only a predicted structure was used. The higher the heat at saturation, the less dissolves. r²SCAN puts grey tin about 0.1 eV too low beside the metal, which raises a heat that is counted from it.", "With the Sn on Ge3, relaxing moves the nearest atoms: 7 Sc by 0.05 to 0.15 Å outwards. The Sn ends 0.10 Å off the site, and as nearest neighbours has 8 Sc at 2.82 to 3.33 Å and 1 Ge at 3.27 Å. By the cell's stress and the host's bulk modulus, each atom of Sn would swell the crystal by 7.7 Å³, or 39% of a mean atom's volume. This state has no moments, and no run started with one on the solute.", "On Ge2 the Sn would change the volume by +7.9 Å³, and has 1 Ge at 2.71 Å and 8 Sc at 2.83 to 3.09 Å. On Ge1 it would change the volume by +9.2 Å³, and has 1 Ge at 2.70 Å and 8 Sc at 2.83 to 3.06 Å. On Sc1 it would change the volume by −2.3 Å³, and has 6 Ge at 2.81 to 3.13 Å and 6 Sc at 3.15 to 3.33 Å. On Sc3 it would change the volume by +5.7 Å³, and has 6 Ge at 2.73 to 2.94 Å and 2 Sc at 3.16 to 3.23 Å.", "No site between the atoms was calculated. Each cell was relaxed again after the Sn had been pushed 0.3 Å off its place, so that no symmetry could hold it. That gained no more than 0.02 eV. A lower form may still have been missed. Zero-point motion and the entropy of vibrations are left out."]}, "run_times": {"this_property": ["Choice of a supercell: 2 s on 16 vCPUs (AMD EPYC).", "r²SCAN single point (36 atoms, 216 k-points): 61 s on 16 vCPUs (AMD EPYC).", "r²SCAN single point, 14 runs: from 40 s (36 atoms, 216 k-points) to 4.5 min (72 atoms, 108 k-points) on 16 vCPUs (AMD EPYC), summing to 38 min.", "r²SCAN relaxation in a fixed cell, 18 runs (72 atoms, 16 k-points): from 74 s (5 steps) to 2.2 min (6 steps) on 16 vCPUs (AMD EPYC), summing to 29 min.", "Together these used 18 vCPU-hours.", "Its runs, timed or not, include those on the perfect crystal, but not any shared ones behind its elements' energies and its competing phases."]}}